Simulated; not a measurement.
{"formula": "LaBO3", "space_group": "R3m", "property": "band gap", "method": {"name": "HSE06, without phonons or spin–orbit coupling, but for the values that name the coupling", "program": "dft", "known_error": "In our tests on crystals other than halides to which it gave 4 to 6 eV, HSE06 missed 14 measured band gaps by 0.4 eV on average, nearly always too narrow, and 28 edges of absorption by as much, either way."}, "notes": ["HSE06's band edges were sought on its k-mesh, at points where the ground state's bands lie at or near their edges, and where its own levels pointed to a narrower gap. So a place that symmetry doesn't fix is usually taken from those bands, and is only rough.", "Coordinates of k are in the reciprocal axes of the conventional cell."], "values": {"band_gap_eV": 5.72, "gap_type": "indirect", "valence_top_at": "zone-boundary point k = (0, 0, 1.5)", "conduction_bottom_at": "near k = (0, 0.3, 0.1)", "least_direct_gap_eV": 6.45, "least_direct_gap_at": "Γ", "band_gap_with_spin_orbit_eV": 5.72}, "structure": {"cell": {"a": 5.126, "c": 8.057}, "sites": [["La", "3a", 0, 0, 0], ["B", "3a", 0, 0, 0.4484], ["O", "9b", 0.1539, 0.8461, 0.4381]], "relaxed_in": "r²SCAN", "starting_structure": "a calculated one from the Open Quantum Materials Database"}, "ground_state": {"method": "r²SCAN", "program": "dft", "energy_above_hull_meV_per_atom": 81, "band_gap_eV": 4.4, "magnetic_order": "none"}, "notes_on_the_results": {"notes": ["Spin–orbit coupling doesn't change the gap in r²SCAN on this structure, and so is taken not to change HSE06's.", "The remaining notes are on the crystal's structure and ground state.", "The crystal lies 81 meV per atom above another structure of this formula, a measured one (COD 2208746) in space group Pnma."]}, "run_times": {"this_property": ["HSE06 single point with band energies (5 atoms, 108 k-points, bands at 3 k-points): 7 s on 16 vCPUs (Intel Xeon).", "r²SCAN+SOC single point with band energies (5 atoms, 175 k-points, with a search for the band edges over many further k-points): 17 s on 4 vCPUs (Intel Xeon).", "Together these used 3.0 vCPU-minutes.", "Of these, the runs added for a study of the band edges with spin–orbit coupling (methods run: r²SCAN+SOC) used 68 vCPU-seconds.", "A calculation may also rest on runs that weren't added for it."]}}